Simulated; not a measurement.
{"formula": "CH3CeO7S", "space_group": "P4_1", "property": "electric field gradients and quadrupole couplings", "method": {"name": "r²SCAN+U (U = 1 eV on Ce)", "program": "dft", "known_error": "In our tests on 74 crystals, none a known magnet or with a U, 83 quadrupole couplings lay typically 10% from the measured ones, but small ones can be far off, and in four salts with nearly degenerate d orbitals Fe's Mössbauer splittings were mostly 1.6 to 3 times too large."}, "notes": ["The gradients are for atoms at rest. Vzz is the tensor's principal value of largest size. A coupling is the size of eQVzz/h, for the isotope's tabulated quadrupole moment Q (Stone, IAEA, INDC(NDS)-0833, 2021). A site's number counts its element's sites in the structure's order.", "Spin–orbit coupling is left out, which can move the gradients at and beside Ce. In our tests it moved some heavy elements' by next to nothing, and Bi's in Bi₂Se₃ by over half.", "The gradients are those of the magnetic state, whose order, uneven filling of the orbitals or slight distortion can give a site a gradient or an asymmetry that the structure's symmetry forbids. Where it makes a site's atoms differ, the largest is given. An NQR line leaves out the hyperfine field of that order, which would split it.", "Our tests had no ²H. Where water or a CH₃, NH₃ or NH₄ group turns, a measured coupling is an average, and can be far smaller.", "The remaining notes are on the crystal's structure and ground state.", "In our tests on UO₂, CeO₂ and CeF₃, the gap in r²SCAN+U was about 1 to 3 eV too narrow (against the measured gaps in Chen and Kaltsoyannis, J. Phys. Chem. C 126, 11426, 2022; Lukens et al., Chemical Science, 2023; and Itoh et al., Journal of Luminescence, 2009).", "r²SCAN+U can choose the wrong magnetic order, or give one to a crystal that really has none."], "caution": "Some of these results are doubtful; see the notes after them.", "values": {"sites": {"Ce": {"Vzz_1e21_V_per_m2": null}, "H1": {"Vzz_1e21_V_per_m2": 2.57, "asymmetry": 0.04, "isotope": "2H", "quadrupole_coupling_size_MHz": 0.178, "highest_NQR_line_MHz": 0.135}, "H2": {"Vzz_1e21_V_per_m2": 3.95, "asymmetry": 0.1, "isotope": "2H", "quadrupole_coupling_size_MHz": 0.273, "highest_NQR_line_MHz": 0.211}, "H3": {"Vzz_1e21_V_per_m2": 3.51, "asymmetry": 0.13, "isotope": "2H", "quadrupole_coupling_size_MHz": 0.243, "highest_NQR_line_MHz": 0.19}, "C": {"Vzz_1e21_V_per_m2": 4.44, "asymmetry": 0.55}, "S": {"Vzz_1e21_V_per_m2": 0.77, "asymmetry": 0.72, "isotope": "33S", "quadrupole_coupling_size_MHz": 1.3, "highest_NQR_line_MHz": 0.703}, "O1": {"Vzz_1e21_V_per_m2": -10.4, "asymmetry": 0.73, "Vzz_axis": "at 89° to its shortest bond (to C)", "isotope": "17O", "quadrupole_coupling_size_MHz": 6.45, "highest_NQR_line_MHz": 1.78}, "O2": {"Vzz_1e21_V_per_m2": 13.7, "asymmetry": 0.06, "Vzz_axis": "towards a neighbouring S", "isotope": "17O", "quadrupole_coupling_size_MHz": 8.49, "highest_NQR_line_MHz": 2.55}, "O3": {"Vzz_1e21_V_per_m2": 13.4, "asymmetry": 0.08, "Vzz_axis": "towards a neighbouring S", "isotope": "17O", "quadrupole_coupling_size_MHz": 8.28, "highest_NQR_line_MHz": 2.48}, "O4": {"Vzz_1e21_V_per_m2": -10.7, "asymmetry": 0.62, "Vzz_axis": "at 89° to its shortest bond (to C)", "isotope": "17O", "quadrupole_coupling_size_MHz": 6.63, "highest_NQR_line_MHz": 1.87}, "O5": {"Vzz_1e21_V_per_m2": 13.5, "asymmetry": 0.13, "Vzz_axis": "towards a neighbouring S", "isotope": "17O", "quadrupole_coupling_size_MHz": 8.33, "highest_NQR_line_MHz": 2.49}, "O6": {"Vzz_1e21_V_per_m2": -13.9, "asymmetry": 0.76, "Vzz_axis": "at 87° to the line to its nearest atom, an H", "isotope": "17O", "quadrupole_coupling_size_MHz": 8.58, "highest_NQR_line_MHz": 2.36}, "O7": {"Vzz_1e21_V_per_m2": 13.7, "asymmetry": 0.23, "Vzz_axis": "towards a neighbouring S", "isotope": "17O", "quadrupole_coupling_size_MHz": 8.45, "highest_NQR_line_MHz": 2.51}}}, "structure": {"cell": {"a": 6.985, "c": 11.774}, "sites": [["Ce", "4a", 0.1102, 0.3598, 0], ["H", "4a", 0.0103, 0.8438, 0.0417], ["H", "4a", 0.1744, 0.5956, 0.2265], ["H", "4a", 0.3747, 0.5378, 0.1812], ["C", "4a", 0.0967, 0.8501, 0.9641], ["S", "4a", 0.2498, 0.3865, 0.6913], ["O", "4a", 0.012, 0.8532, 0.6761], ["O", "4a", 0.1305, 0.4618, 0.5989], ["O", "4a", 0.1293, 0.3404, 0.7905], ["O", "4a", 0.1409, 0.6972, 0.9144], ["O", "4a", 0.211, 0.6545, 0.4011], ["O", "4a", 0.2429, 0.5628, 0.1575], ["O", "4a", 0.3939, 0.5345, 0.723]], "relaxed_in": "r²SCAN+U (U = 1 eV on Ce)", "starting_structure": "a measured one from the Crystallography Open Database"}, "ground_state": {"method": "r²SCAN+U", "program": "dft", "energy_above_hull_meV_per_atom": 42, "magnetic_order": "ferromagnetic", "kind_of_order_is_decided_in_this_method": false}, "notes_on_the_results": {"notes": ["In 10²¹ V/m², Vzz comes out as −8.92 (asymmetry 0.81) at Ce. That isn't given as a value, since the f shell may be partly filled, and this calculation can't be relied on for which of its orbitals are filled.", "By Löwdin's projections, O2's p orbital along the axis of Vzz holds 1.44 electrons, and the two across it 1.79 each on average; O6's p orbital along the axis of Vzz holds 1.93 electrons, and the two across it 1.56 each on average; O7's p orbital along the axis of Vzz holds 1.44 electrons, and the two across it 1.78 each on average. These counts move charge from anions to cations, so they compare only between sites with like neighbours, and to about 0.03 electron. In our tests such counts followed large changes of a gradient, but not always those of about 10%.", "Where the asymmetry is near 1, Vzz's sign and axis say little.", "The remaining notes are on the crystal's structure and ground state.", "The magnetic order is undecided, since the lowest states are too close to rank with confidence.", "The electrons with a U may settle in several states, and this is the lowest that a search found in this cell."]}, "run_times": {"this_property": ["r²SCAN+U single point with electric field gradients (52 atoms, 64 k-points, spin-polarised): 73 s on 16 vCPUs (AMD EPYC).", "r²SCAN+U single point (52 atoms, 64 k-points, spin-polarised): 2.1 min on 16 vCPUs (AMD EPYC).", "Together these used 53 vCPU-minutes."]}}